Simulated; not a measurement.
{"formula": "La2Ir3PtSn4", "space_group": "P-4m2", "property": "electric field gradients and quadrupole couplings", "method": {"name": "r²SCAN", "program": "dft", "known_error": "These runs use the DFT code's usual PAW data, as the ground state did."}, "notes": ["The gradients are for atoms at rest. Vzz is the tensor's principal value of largest size. A coupling is the size of eQVzz/h, for the isotope's tabulated quadrupole moment Q (Stone, IAEA, INDC(NDS)-0833, 2021). A site's number counts its element's sites in the structure's order.", "Spin–orbit coupling is left out, which can move the gradients at and beside Ir, Pt and Sn. In our tests it moved some heavy elements' by next to nothing, and Bi's in Bi₂Se₃ by over half.", "We haven't compared a gradient at Pt with measurement, so the known error doesn't cover it.", "The gradients are those of the magnetic state, whose order, uneven filling of the orbitals or slight distortion can give a site a gradient or an asymmetry that the structure's symmetry forbids. Where it makes a site's atoms differ, the largest is given. An NQR line leaves out the hyperfine field of that order, which would split it."], "caution": "Some of these results are doubtful; see the notes after them.", "values": {"sites": {"La": {"Vzz_1e21_V_per_m2": 6.95, "asymmetry": 0.21, "isotope": "139La", "quadrupole_coupling_size_MHz": 34.6, "highest_NQR_line_MHz": 7.38}, "Ir1": {"Vzz_1e21_V_per_m2": -7.26, "asymmetry": 0.0, "Vzz_axis": "along c", "isotope": "191Ir", "quadrupole_coupling_size_MHz": 143, "highest_NQR_line_MHz": 71.6}, "Ir2": {"Vzz_1e21_V_per_m2": -2.46, "asymmetry": 0.73, "Vzz_axis": "along c (towards a neighbouring Sn)", "isotope": "191Ir", "quadrupole_coupling_size_MHz": 48.6, "highest_NQR_line_MHz": 26.4}, "Pt": {"Vzz_1e21_V_per_m2": 4.37, "asymmetry": 0.0}, "Sn1": {"Vzz_1e21_V_per_m2": -8.22, "asymmetry": 0.0}, "Sn2": {"Vzz_1e21_V_per_m2": -8.35, "asymmetry": 0.0}, "Sn3": {"Vzz_1e21_V_per_m2": -8.43, "asymmetry": 0.77}}}, "structure": {"cell": {"a": 4.509, "c": 10.89}, "sites": [["La", "2g", 0, 0.5, 0.254], ["Ir", "1a", 0, 0, 0], ["Ir", "2g", 0, 0.5, 0.6316], ["Pt", "1b", 0.5, 0.5, 0], ["Sn", "1c", 0.5, 0.5, 0.5], ["Sn", "1d", 0, 0, 0.5], ["Sn", "2g", 0, 0.5, 0.8687]], "relaxed_in": "r²SCAN", "starting_structure": "a calculated one from the Alexandria database"}, "ground_state": {"method": "r²SCAN", "program": "dft", "energy_above_hull_meV_per_atom": 30, "magnetic_order": "antiferromagnetic", "kind_of_order_is_decided_in_this_method": false}, "notes_on_the_results": {"notes": ["At Ir2, a coarser mesh of k-points changes the gradient by 9%.", "By Löwdin's projections in the DFT code, Ir1's d orbitals hold 8.20 electrons, and dxy + dx²−y² − (dxz + dyz)/2 − dz² is −0.14, with z along the axis of Vzz; Ir2's d orbitals hold 8.24 electrons, and dxy + dx²−y² − (dxz + dyz)/2 − dz² is −0.05, with z along the axis of Vzz. These counts move charge from anions to cations, so they compare only between sites with like neighbours, and to about 0.03 electron. A positive imbalance makes Vzz more positive, but uneven p orbitals, which aren't counted, often outweigh it.", "The gradient at Pt is what is left of large parts that cancel.", "The gradient at Ir1 and Ir2 is less sure than the known error says.", "At La, Pt, Sn1, Sn2 and Sn3, a coarser mesh of k-points may change the gradient by up to a quarter, or by 0.04 × 10²¹ V/m² where it is small.", "The remaining notes are on the crystal's structure and ground state.", "The magnetic order is undecided, since the lowest states are too close to rank with confidence. DFT often gives a metal weak moments that the real one lacks, so this one's may not be real."]}, "run_times": {"this_property": ["r²SCAN single point with electric field gradients (20 atoms, 392 k-points, spin-polarised): 3.4 min on 16 vCPUs (Intel Xeon).", "r²SCAN single point with electric field gradients on a coarser k-mesh as a check (20 atoms, 243 k-points, spin-polarised): 3.6 min on 16 vCPUs (Intel Xeon).", "r²SCAN single point (20 atoms, 256 k-points, spin-polarised): 98 s on 16 vCPUs (AMD EPYC).", "Together these used 2.3 vCPU-hours."]}}